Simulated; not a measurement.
{"formula": "Zr2TiIn2", "space_group": "C2/m", "property": "electric field gradients and quadrupole couplings", "method": {"name": "r²SCAN", "program": "dft", "known_error": "In our tests on 74 crystals, none a known magnet or with a U, 83 quadrupole couplings lay typically 10% from the measured ones, but small ones can be far off, and in four salts with nearly degenerate d orbitals Fe's Mössbauer splittings were mostly 1.6 to 3 times too large."}, "notes": ["The gradients are for atoms at rest. Vzz is the tensor's principal value of largest size. A coupling is the size of eQVzz/h, for the isotope's tabulated quadrupole moment Q (Stone, IAEA, INDC(NDS)-0833, 2021).", "Spin–orbit coupling is left out, which can move the gradients at and beside In. In our tests it moved some heavy elements' by next to nothing, and Bi's in Bi₂Se₃ by over half.", "The gradients are those of the magnetic state, whose order, uneven filling of the orbitals or slight distortion can give a site a gradient or an asymmetry that the structure's symmetry forbids. Where it makes a site's atoms differ, the largest is given. An NQR line leaves out the hyperfine field of that order, which would split it.", "The remaining notes are on the crystal's structure and ground state.", "r²SCAN can give a metal moments that are too large, or that the real one lacks, and can choose the wrong order."], "caution": "Some of these results are doubtful; see the notes after them.", "structure": {"cell": {"a": 10.162, "b": 3.815, "c": 7.304, "beta": 130.69}, "sites": [["Zr", "4i", 0.4094, 0, 0.615], ["Ti", "2a", 0, 0, 0], ["In", "4i", 0.215, 0, 0.8122]], "relaxed_in": "r²SCAN", "starting_structure": "a calculated one from the Alexandria database"}, "values": {"sites": {"Zr": {"Vzz_1e21_V_per_m2": 2.13, "asymmetry": 0.82, "isotope": "91Zr", "quadrupole_coupling_size_MHz": 9.05, "highest_NQR_line_MHz": 2.47}, "Ti": {"Vzz_1e21_V_per_m2": -3.68, "asymmetry": 0.97, "isotope": "49Ti", "quadrupole_coupling_size_MHz": 22.0, "highest_NQR_line_MHz": 4.23}, "In": {"Vzz_1e21_V_per_m2": -11.2, "asymmetry": 0.04, "Vzz_axis": "at 41° to its shortest bond (to Ti)", "isotope": "115In", "quadrupole_coupling_size_MHz": 209, "highest_NQR_line_MHz": 34.8}}}, "ground_state": {"method": "r²SCAN", "program": "dft", "energy_above_hull_meV_per_atom": 73, "magnetic_order": "antiferromagnetic"}, "notes_on_the_results": {"notes": ["By Löwdin's projections, In's p orbital along the axis of Vzz holds 0.96 electrons, and the two across it 0.77 each on average. These counts move charge from anions to cations, so they compare only between sites with like neighbours, and to about 0.03 electron. In our tests an imbalance of under 0.2 electron followed the gradient poorly.", "At Zr and Ti, a coarser mesh of k-points may change the gradient by up to a quarter, or by 0.04 × 10²¹ V/m² where it is small.", "Where the asymmetry is near 1, Vzz's sign and axis say little."]}, "run_times": {"this_property": ["r²SCAN single point with electric field gradients, 2 runs (10 atoms, spin-polarised): 3.0 min (960 k-points) and 5.2 min (2,100 k-points) on 16 vCPUs (Intel Xeon).", "r²SCAN single point (10 atoms, 486 k-points, spin-polarised): 92 s on 16 vCPUs (Intel Xeon).", "Together these used 2.6 vCPU-hours."]}}